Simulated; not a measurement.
{"formula": "Sr2Mn3O8", "space_group": "C2/m", "property": "orbital make-up of the electronic states", "method": {"name": "r²SCAN+U (U = 1.7 eV on Mn), with Löwdin's projections of the states", "program": "our DFT code", "known_error": "In our tests on eleven compounds of Cr to Ni, VASP's U, which acts on other orbitals than our DFT code's, gave the d states 1 to 9 points more of the valence edge, in one made the lowest empty state another band's, and moved the d states' centre up by up to 0.4 eV and the anion's p down by up to 0.6 in the five where those were compared, while another choice of orbitals often changes a share by 10 to 60% of itself."}, "notes": ["Our DFT code projects the states on free atoms' orbitals, made orthogonal by Löwdin's method, and our own script averages over energy, so counts and shares are approximate.", "A shell's centre is the mean energy of the middle 80% of its filled states, over all its element's atoms, and its marks are the means around their 10% and 90% points. Its count includes its share of the bonds, so a formally empty shell has one too.", "What a shell has below the lowest energy that is counted, as in the 2s bands of N, O and F, is left out, so its count can be short.", "Energies are from the valence-band top, and states are counted down to −12 eV. A shell may have gaps between its marks, so its centre is a mean and needn't be a level. Weight in a distant band can pull a mark far out, and the centre too.", "The U lowers the filled states of the shell that it acts on and raises the empty ones, so these figures depend on its size.", "The shares of the highest filled and the lowest empty state are means over any states that are degenerate with them. Those within 0.3 eV can differ, since a flatter band nearby can outweigh that state.", "The rest of the states lies in shells that aren't named, such as most elements' outer s, or in no orbital, as between the atoms. Most metals' empty p shells aren't projected on, so their neighbours' counts and shares take in part of that weight.", "The empty d shell of Sr is projected on for the shares, and not for the counts.", "The d shell of Sr is wide enough to take in part of the neighbours' states, so its weight in the filled states can be too high.", "The remaining notes are on the crystal's structure and ground state.", "In our tests on oxides, the gap in r²SCAN with a U missed measured ones by 0.5 eV on average, and was about as often too wide as too narrow.", "r²SCAN+U can choose the wrong magnetic order, or give one to a crystal that really has none."], "structure": {"cell": {"a": 11.607, "b": 5.912, "c": 5.023, "beta": 109.32}, "sites": [["Sr", "4i", 0.2769, 0, 0.8282], ["Mn", "2a", 0, 0, 0], ["Mn", "4h", 0, 0.2578, 0.5], ["O", "4i", 0.0915, 0, 0.3971], ["O", "4i", 0.4006, 0, 0.5274], ["O", "8j", 0.0928, 0.2198, 0.8845]], "relaxed_in": "r²SCAN+U (U = 1.7 eV on Mn)", "starting_structure": "a calculated one from the Alexandria database"}, "values": {"filled_shells": {"Mn 3d": {"electrons_per_atom": 4.8, "centre_eV": -3.82, "lower_mark_eV": -5.6, "upper_mark_eV": -1.3}, "O 2p": {"electrons_per_atom": 5.0, "centre_eV": -2.61, "lower_mark_eV": -5.0, "upper_mark_eV": -0.7}}, "shares_within_0.3_eV_of_the_valence_band_top_percent": {"O 2p": 83, "Mn 3d": 13, "Sr 4d": 2, "the rest": 2}, "shares_within_0.3_eV_of_the_conduction_band_bottom_percent": {"Mn 3d": 56, "O 2p": 33, "Sr 4d": 4, "the rest": 7}, "shares_of_the_highest_filled_state_percent": {"O 2p": 86, "Mn 3d": 12, "Sr 4d": 1, "the rest": 2}, "shares_of_the_lowest_empty_state_percent": {"Mn 3d": 58, "O 2p": 30, "Sr 4d": 6, "the rest": 7}}, "ground_state": {"method": "r²SCAN+U", "program": "our DFT code", "energy_above_hull_meV_per_atom": 17, "magnetic_order": "antiferromagnetic"}, "run_times": {"this_property": ["Our DFT code, r²SCAN+U single point with density of states, 2 runs (26 atoms, 72 k-points, 648-point k-mesh for the density of states, spin-polarised): 1.9 to 2.4 min each on 16 vCPUs (AMD EPYC).", "Of these, the runs added for the analysis of the shells (methods run: r²SCAN+U) used 38 vCPU-minutes.", "Of these, the runs added for the analysis of the band edges (methods run: r²SCAN+U) used 31 vCPU-minutes.", "A calculation may also rest on runs that weren't added for it."]}}